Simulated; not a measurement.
{"formula": "KP4N7", "space_group": "Pnma", "property": "band gap under pressure", "method": {"name": "r²SCAN, from cells of slightly less and more volume with the shape and atoms relaxed, at 0 K", "program": "dft", "known_error": "In our tests of r²SCAN on nine mostly stiff crystals without moments, the gap's dE/d ln V was on average 1.0 eV from the measured one and its dE/dP 7 meV per GPa, though a soft crystal's error per GPa can be many times that."}, "notes": ["The remaining notes are on the crystal's structure and ground state.", "The gap in r²SCAN is typically 20 to 30% too narrow, by our tests."], "caution": "Some of these results are doubtful; see the notes after them.", "structure": {"cell": {"a": 9.86, "b": 12.261, "c": 4.674}, "sites": [["K", "4c", 0.1522, 0.25, 0.238], ["P", "8d", 0.0883, 0.6307, 0.212], ["P", "8d", 0.1564, 0.0005, 0.7193], ["N", "4c", 0.3664, 0.25, 0.797], ["N", "8d", 0.0617, 0.1035, 0.6807], ["N", "8d", 0.1118, 0.6065, 0.8795], ["N", "8d", 0.199, 0.5424, 0.3821]], "relaxed_in": "r²SCAN", "starting_structure": "a calculated one from the Materials Project"}, "values": {"gap_slope_with_pressure_meV_per_GPa": null, "gap_slope_with_log_volume_eV": null, "least_direct_gap_slope_with_log_volume_eV": null, "hydrostatic_bulk_modulus_GPa": 127}, "ground_state": {"method": "r²SCAN", "program": "dft", "energy_above_hull_meV_per_atom": 0, "band_gap_eV": 4.48, "magnetic_order": "none"}, "notes_on_the_results": {"notes": ["With 2% less and more volume (steps of 0.02 in ln V), and the shape and atoms relaxed, the pressure changes by +2.59 and −2.50 GPa, which is a bulk modulus of 127 GPa. Each 1% of volume changes a by 0.32%, b by 0.35% and c by 0.32%.", "The r²SCAN gap changes by +78 meV when squeezed and by −89 meV when stretched. Those make no single slope. The squeezed side alone gives a dE/d ln V of −3.90 eV and the stretched side −4.47, and neither counts as a result.", "The least direct gap changes by +77 meV when squeezed and by −90 meV when stretched. Those make no single slope. The squeezed side alone gives a dE/d ln V of −3.84 eV and the stretched side −4.48, and neither counts as a result."]}, "run_times": {"this_property": ["r²SCAN relaxation in a fixed cell, 6 runs (48 atoms, 72 k-points): from 44 s (4 steps) to 1.9 min (8 steps) on 16 vCPUs (Intel Xeon), summing to 7.7 min.", "r²SCAN single point with band energies, 3 runs (48 atoms, 16 k-points): from 18 s to 39 s (both of those: bands at 33 k-points) on 16 vCPUs (Intel Xeon), summing to 77 s.", "Together these used 2.4 vCPU-hours."]}}